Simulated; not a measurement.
{"formula": "Hg6As2Br2Cl", "space_group": "P-1", "property": "electric field gradients and quadrupole couplings", "method": {"name": "r²SCAN+rVV10", "program": "dft", "known_error": "These runs use's own PAW data, which differ from the ground state's."}, "notes": ["The gradients are for atoms at rest. Vzz is the tensor's principal value of largest size. A coupling is the size of eQVzz/h, for the isotope's tabulated quadrupole moment Q (Stone, IAEA, INDC(NDS)-0833, 2021). A site's number counts its element's sites in the structure's order.", "Spin–orbit coupling is left out, which can move the gradients at and beside Hg. In our tests it moved some heavy elements' by next to nothing, and Bi's in Bi₂Se₃ by over half."], "caution": "Some of these results are doubtful; see the notes after them.", "structure": {"cell": {"a": 4.59, "b": 8.295, "c": 9.182, "alpha": 119.37, "beta": 91.45, "gamma": 98.1}, "sites": [["Hg", "2i", 0.2273, 0.6178, 0.3869], ["Hg", "2i", 0.2241, 0.2641, 0.3522], ["Hg", "2i", 0.7461, 0.7882, 0.1471], ["As", "2i", 0.1574, 0.9428, 0.3842], ["Br", "2i", 0.324, 0.6202, 0.905], ["Cl", "1a", 0, 0, 0]], "relaxed_in": "r²SCAN+rVV10", "starting_structure": "a calculated one from the Alexandria database"}, "values": {"sites": {"Hg1": {"Vzz_1e21_V_per_m2": -33.8, "asymmetry": 0.08, "Vzz_axis": "along its bonds to As and Hg", "isotope": "201Hg", "quadrupole_coupling_size_MHz": 316, "highest_NQR_line_MHz": 158}, "Hg2": {"Vzz_1e21_V_per_m2": -27.6, "asymmetry": 0.59, "Vzz_axis": "along b (along its bonds to As and Hg)", "isotope": "201Hg", "quadrupole_coupling_size_MHz": 258, "highest_NQR_line_MHz": 136}, "Hg3": {"Vzz_1e21_V_per_m2": -44.6, "asymmetry": 0.55, "Vzz_axis": "along its bonds to As and Br", "isotope": "201Hg", "quadrupole_coupling_size_MHz": 417, "highest_NQR_line_MHz": 219}, "As": {"Vzz_1e21_V_per_m2": 3.97, "asymmetry": 0.8, "isotope": "75As", "quadrupole_coupling_size_MHz": 29.9, "highest_NQR_line_MHz": 16.5}, "Br": {"Vzz_1e21_V_per_m2": 33.1, "asymmetry": 0.2, "isotope": "79Br", "quadrupole_coupling_size_MHz": 247, "highest_NQR_line_MHz": 124}, "Cl": {"Vzz_1e21_V_per_m2": -9.8, "asymmetry": 0.21, "isotope": "35Cl", "quadrupole_coupling_size_MHz": 19.4, "highest_NQR_line_MHz": 9.75}}}, "ground_state": {"method": "r²SCAN+rVV10", "program": "dft", "energy_above_hull_meV_per_atom": 95, "magnetic_order": "none"}, "notes_on_the_results": {"notes": ["At As, Br and Cl, a coarser mesh of k-points may change the gradient by up to a quarter, or by 0.04 × 10²¹ V/m² where it is small.", "We haven't compared a gradient at Hg1, Hg2 and Hg3 with measurement, so the known error doesn't cover it.", "The remaining notes are on the crystal's structure and ground state.", "The crystal's relaxation moved far from the starting structure."]}, "run_times": {"this_property": ["r²SCAN+rVV10 single point with electric field gradients (11 atoms, 672 k-points): 92 s on 16 vCPUs (Intel Xeon).", "r²SCAN+rVV10 single point with electric field gradients on a coarser k-mesh as a check (11 atoms, 324 k-points): 2.1 min on 4 vCPUs (Intel Xeon).", "Together these used 33 vCPU-minutes."]}}